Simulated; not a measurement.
{"material": "amorphous SiO₂/largely crystalline HfO₂ with an oxide layer of 75% Li and 25% Sc", "family": "dipole layers between amorphous silica and largely crystalline hafnia", "design": {"dopant": "Li", "codopant": "Sc", "share": 25}, "added_cations_1e14_per_cm2": {"Li": 5.44, "Sc": 1.81}, "method": "Learned potentials made this structure. NEP89 quenched the two films, and PET-MAD relaxed them, and then, with every mass set to 25 u, melted the middle of the stack at 5000 K, held it at 3200 K for 4.5 ps, cooled it to 1400 K in 9 ps and then to 100 K, and relaxed it. r²SCAN at 500 eV (PAW, Γ point, dipole correction) then relaxed it for up to 12 steps, towards 0.12 eV/Å. Atoms tagged 0 stayed where the potentials put them, and those tagged 2 moved as one body. The undoped stacks' and crystalline oxides' values were calculated beforehand in the DFT code, with the same PAW files. A threshold shift is the vacuum step of a blank, which is the same stack with a layer of HfO₂, less this stack's.", "check_against_measurements": "This method missed its check: for six elements, differences between mean shifts were 0.32 V off, where 0.25 was allowed and predicting no change gives 0.44. That supports a large change's direction, and not its size. The other quantities are unchecked. No measured shift was compared for Li. Measured with Sc alone, in other stacks: −0.05 V for a whole film of its oxide, with fixed charge taken out (Adachi et al., ECS Transactions 11(4), 157, 2007).", "limits": "There is no silicon channel, gate metal or fixed charge, and the layer was put at the interface by hand. The potentials have no explicit long-range electrostatics. PET-MAD's energies favour large dipoles more than r²SCAN's do, so it probably exaggerates differences between layers. The slab's free faces can set its gap. The melt's height is fixed by an assumed volume for each oxide, which the added thickness mostly repeats.", "note": "This is one small glass. Its step scatters from glass to glass by 0.6 to 1.2 V, depending on the layer, so only the mean of many is a prediction. A state's shares are as the DFT code divides it among the atoms, and another division would give other shares.", "zero_of_the_shifts": "The blank only adds HfO₂ to HfO₂, which should shift nothing, yet its vacuum step lies 0.26 ± 0.05 V from that of the stack with no layer, for an unknown cause. So the zero of these shifts is unsure by about that much, and those from the blank were mostly more negative than the measured ones.", "threshold_shift_of_all_cells_V": {"mean": -0.676, "standard_error": 0.066, "cells": 127, "mean_from_the_stack_with_no_layer": -0.414}, "r2SCAN": {"vacuum_step_hafnia_less_silica_eV": -0.967, "slab_gap_eV": 4.175, "highest_filled_state_shares": {"O": 0.93, "Si": 0.05, "Hf": 0.0, "Li": 0.02, "Sc": 0.0}, "lowest_empty_state_shares": {"O": 0.43, "Si": 0.0, "Hf": 0.56, "Li": 0.01, "Sc": 0.01}, "threshold_shift_V": -0.618, "largest_force_left_eV_per_angstrom": 0.117, "dopants": {"Li": {"effective_coordination_number": 2.88, "oxygen_bond_angstrom": 1.927, "share_of_its_oxygens_on_Si": 0.62, "share_of_its_oxygens_on_Hf": 0.56}, "Sc": {"effective_coordination_number": 4.07, "oxygen_bond_angstrom": 2.01, "share_of_its_oxygens_on_Si": 0.5, "share_of_its_oxygens_on_Hf": 0.5}}, "Si_O_Si_bridges": 42, "oxygens_on_one_Si": 12, "O_O_bonds": 0}, "structure_from_the_learned_potentials": {"cell_angstrom": [10.5, 10.5, 28.0], "elements": "O O Si O O O O Si O O O Si O O O Si O Si Si O O O O O O O Si O Si Si O O O Si O O Si O Si O Si O O O O Si O O Si O Si O O O O Si O O Si O O Si Si O O Si Si O Si Si O O O Hf O Hf O Hf Hf Hf Hf Hf O O O O O Hf O O O O O O O Hf O Hf O Hf O Hf O O Hf O Hf O Hf O O O Hf O O O O Hf O O O O O Hf O Hf Hf O O O Hf O Hf O O O O Hf O Hf O O O O Li Sc Li Li Li O Li O Sc O Li O O O", "tags": "01110110011110011111010011011001010100000110011000001100011110110000110111122212122222121112121122212221112212111122212212121121121111112222212111111111111111", "positions_angstrom": [[8.967, 6.445, 8.455], [9.494, 3.215, 12.4], [2.294, 7.878, 12.958], [4.899, 6.966, 9.852], [9.405, 0.626, 8.341], [9.065, 5.813, 13.124], [9.021, 4.896, 10.517], [9.169, 3.607, 6.586], [5.308, 5.463, 5.628], [4.701, 0.315, 14.501], [8.118, 8.977, 12.56], [6.979, 8.131, 11.741], [3.597, 7.834, 11.981], [7.286, 8.563, 8.219], [1.901, 3.538, 7.868], [1.449, 1.88, 11.15], [8.583, 0.466, 11.014], [2.005, 4.316, 9.275], [9.663, 0.044, 9.835], [3.245, 9.281, 9.995], [4.008, 9.13, 7.708], [3.55, 4.794, 9.465], [6.119, 5.39, 8.06], [0.86, 5.498, 9.129], [5.765, 8.988, 11.08], [7.187, 0.759, 13.432], [3.455, 10.267, 8.703], [5.519, 2.718, 13.879], [4.347, 8.269, 10.66], [6.698, 5.622, 6.508], [3.082, 10.198, 5.546], [0.529, 0.741, 10.392], [2.336, 0.606, 7.88], [8.42, 0.084, 12.599], [7.866, 4.524, 6.161], [2.374, 6.403, 13.581], [9.377, 0.523, 6.714], [7.292, 7.122, 6.153], [1.704, 3.716, 6.266], [3.676, 7.601, 5.412], [1.979, 0.696, 6.285], [1.286, 1.783, 12.761], [6.328, 7.18, 12.844], [3.804, 6.419, 7.592], [4.608, 0.813, 9.226], [6.483, 4.02, 13.806], [5.022, 0.851, 12.008], [8.884, 2.026, 6.262], [8.414, 7.812, 9.13], [9.402, 3.874, 8.171], [4.685, 5.792, 8.783], [0.396, 0.261, 6.137], [1.402, 3.362, 10.457], [0.898, 8.36, 12.359], [2.661, 4.949, 5.703], [9.754, 5.168, 9.076], [0.123, 4.007, 5.904], [0.074, 7.02, 15.083], [5.617, 1.154, 13.477], [5.506, 5.242, 14.221], [7.729, 7.351, 10.539], [7.172, 8.71, 6.585], [8.764, 4.606, 12.106], [7.14, 4.274, 12.3], [8.358, 9.813, 6.216], [4.127, 9.036, 6.091], [3.829, 6.07, 6.009], [2.122, 2.226, 5.709], [5.912, 6.803, 14.36], [4.564, 1.658, 10.618], [5.762, 9.239, 5.919], [9.562, 8.919, 9.57], [0.479, 1.459, 18.366], [7.466, 3.0, 17.232], [2.502, 4.356, 16.666], [3.959, 9.255, 21.053], [0.458, 5.374, 22.533], [2.206, 1.418, 22.156], [3.886, 9.333, 15.59], [7.454, 4.011, 21.063], [5.639, 5.603, 18.545], [2.207, 6.67, 22.161], [9.197, 5.421, 20.581], [7.459, 7.819, 22.588], [9.195, 0.17, 20.57], [0.457, 7.816, 22.584], [4.001, 9.926, 18.918], [0.457, 4.008, 21.058], [0.514, 6.823, 18.661], [5.788, 9.42, 16.79], [7.468, 9.492, 18.821], [5.71, 8.14, 20.772], [2.656, 9.186, 13.964], [2.206, 5.42, 20.578], [0.449, 4.341, 18.91], [0.476, 8.07, 17.049], [7.454, 2.566, 22.585], [7.456, 9.257, 21.053], [9.203, 2.894, 20.769], [9.291, 5.584, 18.557], [9.206, 8.14, 20.769], [0.456, 9.256, 21.054], [7.451, 0.124, 22.527], [0.392, 9.433, 18.784], [9.086, 5.604, 15.241], [9.15, 9.49, 16.731], [9.202, 1.42, 22.155], [5.705, 2.894, 20.772], [5.827, 0.243, 18.405], [5.708, 5.423, 20.579], [5.76, 4.382, 16.944], [7.168, 6.844, 18.444], [2.096, 0.205, 18.405], [7.241, 6.984, 15.332], [3.958, 0.121, 22.526], [2.208, 2.891, 20.766], [0.457, 2.564, 22.578], [9.272, 0.457, 18.299], [5.704, 0.171, 20.567], [3.957, 7.815, 22.583], [7.489, 4.252, 18.952], [2.207, 8.141, 20.769], [2.046, 6.853, 16.72], [5.708, 6.67, 22.166], [9.157, 6.946, 17.014], [4.056, 3.166, 17.134], [5.705, 1.417, 22.156], [8.916, 1.698, 16.558], [3.938, 4.032, 18.916], [0.449, 0.123, 22.526], [7.507, 8.264, 17.103], [7.564, 1.542, 18.705], [2.234, 5.64, 18.381], [9.633, 0.413, 13.62], [2.122, 9.482, 16.72], [5.691, 1.826, 17.098], [7.454, 5.374, 22.543], [9.206, 6.671, 22.165], [3.954, 2.563, 22.585], [3.957, 4.007, 21.06], [2.204, 0.168, 20.573], [3.07, 1.5, 17.283], [3.957, 5.373, 22.535], [3.987, 6.622, 18.536], [0.253, 3.096, 17.47], [1.671, 5.638, 15.153], [8.774, 0.292, 15.361], [0.782, 10.023, 13.209], [6.7, 3.97, 10.463], [0.169, 4.245, 14.871], [3.324, 0.091, 12.666], [5.282, 3.019, 10.51], [10.317, 2.488, 13.919], [9.052, 4.41, 16.957], [9.989, 7.474, 13.072], [7.701, 3.896, 14.869], [4.718, 7.655, 15.005], [2.964, 1.419, 10.934]]}, "structure_after_r2SCAN": {"cell_angstrom": [10.5, 10.5, 28.0], "elements": "O O Si O O O O Si O O O Si O O O Si O Si Si O O O O O O O Si O Si Si O O O Si O O Si O Si O Si O O O O Si O O Si O Si O O O O Si O O Si O O Si Si O O Si Si O Si Si O O O Hf O Hf O Hf Hf Hf Hf Hf O O O O O Hf O O O O O O O Hf O Hf O Hf O Hf O O Hf O Hf O Hf O O O Hf O O O O Hf O O O O O Hf O Hf Hf O O O Hf O Hf O O O O Hf O Hf O O O O Li Sc Li Li Li O Li O Sc O Li O O O", "tags": "01110110011110011111010011011001010100000110011000001100011110110000110111122212122222121112121122212221112212111122212212121121121111112222212111111111111111", "positions_angstrom": [[8.967, 6.445, 8.455], [9.546, 3.052, 12.337], [2.456, 7.854, 12.998], [4.912, 6.975, 9.837], [9.405, 0.626, 8.341], [9.222, 5.652, 13.084], [9.025, 4.84, 10.501], [9.169, 3.607, 6.586], [5.308, 5.463, 5.628], [4.932, 0.19, 14.333], [8.054, 8.987, 12.576], [6.992, 8.113, 11.718], [3.74, 7.913, 12.011], [7.286, 8.563, 8.219], [1.901, 3.538, 7.868], [1.494, 1.856, 11.147], [8.662, 0.416, 10.966], [1.998, 4.312, 9.281], [9.737, 0.011, 9.797], [3.255, 9.283, 9.995], [4.008, 9.13, 7.708], [3.532, 4.813, 9.47], [6.119, 5.39, 8.06], [0.86, 5.498, 9.129], [5.823, 9.0, 11.022], [7.356, 0.907, 13.311], [3.455, 10.267, 8.703], [5.573, 2.673, 13.917], [4.394, 8.293, 10.633], [6.698, 5.622, 6.508], [3.082, 10.198, 5.546], [0.623, 0.685, 10.353], [2.336, 0.606, 7.88], [8.494, 0.044, 12.541], [7.866, 4.524, 6.161], [2.572, 6.34, 13.522], [9.377, 0.523, 6.714], [7.292, 7.122, 6.153], [1.704, 3.716, 6.266], [3.676, 7.601, 5.412], [1.979, 0.696, 6.285], [1.316, 1.68, 12.75], [6.389, 7.082, 12.772], [3.804, 6.419, 7.592], [4.608, 0.813, 9.226], [6.605, 3.927, 13.808], [5.174, 0.925, 11.906], [8.884, 2.026, 6.262], [8.414, 7.812, 9.13], [9.402, 3.874, 8.171], [4.685, 5.792, 8.783], [0.396, 0.261, 6.137], [1.393, 3.342, 10.451], [1.056, 8.296, 12.379], [2.661, 4.949, 5.703], [9.754, 5.168, 9.076], [0.123, 4.007, 5.904], [0.332, 6.765, 15.012], [5.77, 1.155, 13.376], [5.67, 5.164, 14.25], [7.765, 7.341, 10.534], [7.172, 8.71, 6.585], [8.842, 4.457, 12.075], [7.209, 4.178, 12.286], [8.358, 9.813, 6.216], [4.127, 9.036, 6.091], [3.829, 6.07, 6.009], [2.122, 2.226, 5.709], [6.076, 6.729, 14.315], [4.62, 1.729, 10.562], [5.762, 9.239, 5.919], [9.611, 8.888, 9.521], [0.868, 1.088, 18.15], [7.792, 2.656, 17.072], [2.797, 3.897, 16.474], [4.272, 8.836, 20.922], [0.771, 4.954, 22.402], [2.519, 0.999, 22.026], [4.122, 9.316, 15.57], [7.768, 3.592, 20.932], [5.918, 5.176, 18.407], [2.52, 6.251, 22.03], [9.51, 5.002, 20.451], [7.772, 7.4, 22.457], [9.508, -0.249, 20.439], [0.77, 7.397, 22.453], [4.331, 9.551, 18.799], [0.77, 3.588, 20.928], [0.819, 6.415, 18.573], [6.139, 9.194, 16.674], [7.78, 9.127, 18.738], [6.023, 7.721, 20.642], [2.804, 9.146, 14.019], [2.519, 5.001, 20.447], [0.724, 3.915, 18.757], [0.784, 7.675, 16.961], [7.768, 2.147, 22.455], [7.77, 8.838, 20.922], [9.516, 2.475, 20.639], [9.6, 5.215, 18.445], [9.519, 7.721, 20.638], [0.769, 8.837, 20.924], [7.764, -0.295, 22.397], [0.714, 9.07, 18.71], [9.32, 5.4, 15.163], [9.471, 9.185, 16.655], [9.516, 1.001, 22.025], [6.018, 2.475, 20.641], [6.166, -0.094, 18.302], [6.021, 5.004, 20.449], [6.01, 3.982, 16.784], [7.346, 6.494, 18.259], [2.436, -0.2, 18.278], [7.469, 6.834, 15.215], [4.271, -0.298, 22.395], [2.522, 2.472, 20.636], [0.77, 2.145, 22.448], [9.651, 0.089, 18.203], [6.017, -0.248, 20.437], [4.27, 7.396, 22.453], [7.781, 3.867, 18.814], [2.52, 7.722, 20.638], [2.292, 6.388, 16.612], [6.022, 6.251, 22.035], [9.416, 6.644, 16.968], [4.363, 2.725, 16.925], [6.018, 0.998, 22.025], [9.32, 1.478, 16.317], [4.216, 3.501, 18.75], [0.762, -0.296, 22.395], [7.784, 7.968, 17.008], [7.961, 1.171, 18.518], [2.506, 5.166, 18.234], [9.741, 0.24, 13.539], [2.382, 9.036, 16.691], [6.049, 1.479, 16.998], [7.767, 4.955, 22.413], [9.519, 6.252, 22.034], [4.267, 2.144, 22.455], [4.27, 3.588, 20.929], [2.517, -0.251, 20.442], [3.545, 0.864, 16.922], [4.27, 4.954, 22.404], [4.242, 6.138, 18.44], [0.471, 2.712, 17.232], [1.967, 5.302, 14.986], [9.195, -0.059, 15.303], [0.91, 10.024, 13.027], [6.792, 3.996, 10.418], [0.364, 4.05, 14.747], [3.544, -0.007, 12.68], [5.338, 3.084, 10.364], [10.296, 2.308, 13.925], [9.315, 4.122, 16.818], [10.332, 7.186, 13.079], [7.899, 3.702, 14.766], [4.914, 7.607, 14.972], [3.044, 1.504, 10.966]]}, "run_times": ["melt and quench of 2 cells with the learned potential PET-MAD, 64 runs (158 atoms): 2,094 to 6,253 s each on 4 vCPUs (AMD EPYC, Intel Xeon).", "r²SCAN relaxation, 127 runs (158 atoms): 86 to 1,004 s each on 16 vCPUs (AMD EPYC, Intel Xeon).", "HSE06 single point, 4 runs (158 atoms): 359 to 595 s each on 16 vCPUs (AMD EPYC, Intel Xeon)."]}